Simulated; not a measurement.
{"film": "amorphous In–Ga–Zn oxide (In:Ga:Zn = 1:2:1)", "defect": "an oxygen vacancy", "method": "Plane-wave PAW DFT in VASP 6.6.1, with the potentials In_d, Ga_d_GW, Zn, O and H, at 450 eV, in a periodic amorphous cell of about 72 metal atoms, made self-consistent at the one k-point (¼, ¼, ¼). Each run begins with a rough one in PBEsol, which in a charged cell gives a BRMIX warning, as it starts from neutral atoms. Every run is a single point at a structure that r²SCAN relaxed in our DFT code, in a cell that a learned potential had quenched. A defect's structure is a minimum from a search about one site. It needn't be the lowest there, nor its charge the stable one. The cell has one defect for about 100 O, and a uniform background cancels any charge. Its O are matched to the perfect film's by the least movement, which also names any vacant site, and a distance from the defect is from the nearest of that site and its H. r²SCAN and LAK are meta-GGAs, and HSE06 is a screened hybrid. A quadrupole coupling, as NMR sees it, is C_Q = eQV_zz/h, where V_zz is the largest principal value in size of the electric field gradient at the nucleus, with the atoms at rest and no spin. η is that tensor's asymmetry, from 0 to 1, and near 1 the sign of C_Q means little. Q is 2.85783 for ²H, −25.58 for ¹⁷O, 772 for ¹¹⁵In, 107 for ⁷¹Ga and 122 for ⁶⁷Zn, in mb (Pyykkö, Mol. Phys. 116, 1328, 2018), the last good to 8%. The cores are frozen, so their polarisation is left out. The atoms described are any H, any hydroxyl's O, the nearest metal to any H on metal and, where electrons are trapped, the nearby metal or pair of metals whose spheres gain most s electrons in r²SCAN. Beside an H, those must also match the metals that hold the electrons in our DFT code. If that leaves no O or no metal, the most changed one is added, which is that within 4 Å whose 1s level the defect moves most, up or down. In, Ga and Zn count as bonded to O within 2.65, 2.35 and 2.5 Å, and to H within 2.45, 2.2 and 2.25, and H to O within 1.3.", "film's_making": "The film is modelled by 8 cubic, periodic and stoichiometric cells of 171 atoms, with no surface and no hydrogen of their own. A learned potential cooled each from a melt, at 10 K/ps from 1,900 to 700 K, at no pressure. r²SCAN relaxed the cells to zero pressure, though a cube keeps a shear stress of about 1 GPa, and aged them: it put a vacancy (neutral, and +2) or a proton at each O, or a hydride beside each metal atom, relaxed, undid that and relaxed again, and kept any form that was over 0.04 eV lower with no O–O or metal–metal bond. A wider search can still find lower ones. A sputtered or ALD film isn't made so, and its structure may differ.", "known_errors": "Against PySCF's r²SCAN with all electrons in 11 small molecules, the gradients at In, Ga and Zn were on average 10 to 12% too small with the usual potentials, and 2 to 4% with semicore ones, which free the next s and p shells. With either they were about 4% too small at O, and 3% too large at H. In four cells of amorphous InGaZnO₄, semicore potentials raised In's by 10%, Ga's by 9% and Zn's by 4%. No value here is corrected for that. In five defects' cells with the usual potentials, a cutoff of 600 eV or four k-points moved an element's in r²SCAN by under 1% on average. No larger cell was tried, and no second code has repeated a film.", "lab_check": "Against seven measured couplings of Zn, Ga and O in crystalline oxides and hydroxides, r²SCAN's median miss was 20%, which misses our bar of 15%, LAK's 20% and HSE06's 18%. r²SCAN's were 20 to 26% too small at three Ga, 43% at the one Zn, and up to 17% too large at three O. With semicore potentials, which we tried afterwards, its median miss was 18%. We found none at In or H, or in a film.", "series": "Quadrupole couplings: oxygen vacancies in amorphous In–Ga–Zn oxide (In:Ga:Zn = 1:2:1)", "cell": {"name": "cell 4, site 81", "atoms_with_no_defect": "In18 Ga36 Zn18 O99", "side_Å": 12.97, "film's_density_g/cm³": 5.66}, "charge": "0", "metals_about_the_vacant_site_in_the_perfect_film": "In3Ga", "atoms_within_4_Å_of_the_defect_or_described_below,_by_their_numbers_in_this_cell,_xyz_in_Å": "the vacant site: 0.00 0.00 0.00; In 7: -0.52 -0.32 -1.20; Ga 26: 1.15 -1.59 0.40; O 90: -1.62 1.11 0.63; In 13: 0.20 2.37 0.55; In 2: -1.13 -0.13 2.26; O 148: 0.06 1.98 -1.64; O 96: 0.81 -1.10 2.21; O 122: 2.39 1.58 0.61; O 161: -2.54 -0.76 -1.31; O 95: 2.19 0.26 -2.02; O 77: 0.27 1.61 2.52; Zn 58: 1.97 0.56 2.27; O 104: 0.03 -1.15 -3.11; O 119: -2.09 -1.91 1.75; O 157: 0.72 -3.25 -0.22; O 149: 3.03 -1.34 0.56; Ga 24: -3.23 1.84 0.01; Ga 20: 1.65 1.93 -2.72; In 17: 3.73 0.37 -0.58; Ga 37: 1.90 -1.24 -3.11; O 134: -2.80 2.09 -1.78; Ga 32: -1.37 3.20 -1.97", "nuclei": [{"nucleus": "¹⁷O of atom 90", "is": "the most changed O within 4 Å", "neighbours_(and_how_many_O_each_metal_has)": "Ga at 1.87 Å (4 O), In at 2.11 Å (5 O), In at 2.22 Å (6 O), In at 2.58 Å (4 O)", "from_the_defect_Å": 2.07, "in_the_perfect_film": "Ga at 1.80 Å (4 O), In at 2.05 Å (6 O), In at 2.26 Å (5 O)", "moved_from_there_Å": 1.58, "in_the_perfect_film_in_r²SCAN": {"C_Q_MHz": 4.66, "η": 0.84}, "C_Q_MHz": {"r²SCAN": 4.51, "LAK": 4.3, "HSE06": 4.7}, "η": {"r²SCAN": 0.38, "LAK": 0.37, "HSE06": 0.36}}, {"nucleus": "¹¹⁵In of atom 7", "is": "a metal with a share of the trapped electrons", "neighbours": "O at 2.07, 2.15, 2.41 and 2.58 Å; nearest metal Ga at 2.64 Å", "from_the_defect_Å": 1.35, "in_the_perfect_film": "O at 2.09, 2.13, 2.14, 2.20, 2.24 and 2.48 Å; nearest metal Ga at 2.94 Å", "moved_from_there_Å": 0.97, "s_electrons_gained_in_r²SCAN": 0.18, "in_the_perfect_film_in_r²SCAN": {"C_Q_MHz": 157, "η": 0.47}, "C_Q_MHz": {"r²SCAN": -356, "LAK": -369, "HSE06": -379}, "η": {"r²SCAN": 0.78, "LAK": 0.73, "HSE06": 0.76}}, {"nucleus": "⁷¹Ga of atom 26", "is": "a metal with a share of the trapped electrons", "neighbours": "O at 1.83, 1.90 and 1.91 Å; nearest metal In at 2.64 Å", "from_the_defect_Å": 2.0, "in_the_perfect_film": "O at 1.77, 1.86, 1.89 and 1.90 Å; nearest metal Zn at 2.91 Å", "moved_from_there_Å": 0.2, "s_electrons_gained_in_r²SCAN": 0.07, "in_the_perfect_film_in_r²SCAN": {"C_Q_MHz": 24.4, "η": 0.67}, "C_Q_MHz": {"r²SCAN": 18.5, "LAK": 19.3, "HSE06": 19.0}, "η": {"r²SCAN": 0.41, "LAK": 0.26, "HSE06": 0.43}}], "other_atoms_within_4_Å": {"columns": "the atom (and its neighbours), its distance from the defect in Å, C_Q in MHz in the perfect film in r²SCAN, the same here in r²SCAN, LAK and HSE06, and η here in r²SCAN", "rows": ["In 13 (6 O, was 5 O) 2.44 236 241 237 254 0.19", "In 2 (5 O, was 6 O) 2.53 -162 172 169 182 0.58", "O 148 (In2Ga2) 2.57 2.99 1.93 1.75 2.06 0.19", "O 96 (In2GaZn) 2.60 -1.43 1.30 1.20 1.42 0.80", "O 122 (In3Zn) 2.93 -2.13 2.36 2.21 2.55 0.62", "O 161 (In2Ga) 2.96 4.50 5.77 5.37 6.00 0.33", "O 95 (InGa2) 2.99 5.76 5.56 5.32 5.74 0.17", "O 77 (In2Zn2) 3.00 -1.97 -1.95 -1.83 -2.05 0.52", "Zn 58 (4 O) 3.06 22.9 18.5 19.0 18.9 0.91", "O 104 (InGa2) 3.32 6.02 5.55 5.07 5.82 0.31", "O 119 (In3, was In4) 3.33 2.26 4.76 4.34 5.07 0.16", "O 157 (InGaZn) 3.34 4.33 5.36 5.03 5.61 0.53", "O 149 (InGa2) 3.36 5.77 5.06 4.76 5.26 0.74", "Ga 24 (4 O) 3.72 11.6 19.8 19.8 20.5 0.40", "Ga 20 (4 O) 3.72 -19.7 18.2 18.2 19.0 0.93", "In 17 (5 O, was 6 O) 3.79 -189 -234 -232 -247 0.74", "Ga 37 (4 O) 3.85 -14.2 12.9 13.0 13.6 0.67", "O 134 (Ga3, was InGa2) 3.93 3.31 5.44 5.11 5.61 0.58", "Ga 32 (4 O) 4.00 -27.9 -25.3 -25.2 -26.4 0.80"]}, "run_times": ["r²SCAN ground state, with core levels and field gradients, in VASP, 2 runs (170 to 171 atoms): 994 to 1,137 s each on 16 vCPUs (AMD EPYC).", "LAK ground state, with core levels and field gradients, in VASP (170 atoms): 758 s on 16 vCPUs (Intel Xeon).", "HSE06 ground state, with core levels and field gradients, in VASP (170 atoms): 3,913 s on 16 vCPUs (AMD EPYC)."]}